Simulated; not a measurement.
{"formula": "CeWO4Cl", "space_group": "Pc", "property": "a calculation that gave no result", "of": "relaxed structure and ground state", "method": {"name": "vdW-DF-cx", "program": "VASP 6.6.1", "in_general": "The crystal is relaxed with density functional theory in VASP, a plane-wave PAW code, using vdW-DF-cx, a nonlocal van der Waals functional, with spin. DFT starts from a learned potential's guess (PET-MAD or PET-OMat) where that lies near the starting structure, and from the starting structure too where the guess goes far. A few collinear magnetic orders are tried wherever a moment survives, and the relaxation keeps the starting symmetry unless such an order lowers it. All this is at 0 K, for perfectly ordered crystals, without zero-point energy, spin–orbit coupling or a Hubbard U. VASP gives the energies, forces and stresses, and our own optimiser moves the atoms and the cell, with the stress corrected for the finite cutoff."}, "notes": ["Its times may leave out other runs that it had begun."], "structure": {"relaxed_in": null, "starting_structure": "a measured one from the Crystallography Open Database", "before_relaxation": {"space_group": "Pc", "cell": {"a": 19.606, "b": 5.895, "c": 7.801, "beta": 101.47}, "sites": [["Ce", "2a", 0, 0.0523, 0], ["Ce", "2a", 0.2076, 0.447, 0.8499], ["Ce", "2a", 0.5, 0.0542, 0.7458], ["Ce", "2a", 0.7077, 0.4475, 0.1028], ["W", "2a", 0.2817, 0.0029, 0.1087], ["W", "2a", 0.4254, 0.4984, 0.9294], ["W", "2a", 0.7819, 0.0014, 0.9141], ["W", "2a", 0.9262, 0.497, 0.7389], ["O", "2a", 0.2398, 0.276, 0.586], ["O", "2a", 0.2408, 0.2702, 0.1498], ["O", "2a", 0.2746, 0.0764, 0.8788], ["O", "2a", 0.335, 0.494, 0.9282], ["O", "2a", 0.3714, 0.008, 0.673], ["O", "2a", 0.4269, 0.4361, 0.705], ["O", "2a", 0.47, 0.243, 0.0193], ["O", "2a", 0.4741, 0.2338, 0.4542], ["O", "2a", 0.7403, 0.2711, 0.8424], ["O", "2a", 0.7413, 0.2776, 0.3952], ["O", "2a", 0.7705, 0.0649, 0.1379], ["O", "2a", 0.834, 0.487, 0.669], ["O", "2a", 0.8715, 0.028, 0.4291], ["O", "2a", 0.9343, 0.4565, 0.9679], ["O", "2a", 0.9731, 0.239, 0.2623], ["O", "2a", 0.9741, 0.2463, 0.7056], ["Cl", "2a", 0.0917, 0.4903, 0.0445], ["Cl", "2a", 0.1145, 0.0108, 0.8077], ["Cl", "2a", 0.5919, 0.4882, 0.7957], ["Cl", "2a", 0.615, 0.0153, 0.0579]]}}, "notes_on_the_results": {"notes": ["It was stopped before it finished."]}, "run_times": {"this_calculation": ["The learned potential PET-MAD, first guess at the structure, which DFT may not use (56 atoms): 25 s on 4 vCPUs (AMD EPYC).", "VASP, vdW-DF-cx single point, 2 runs (56 atoms, 9 k-points, spin-polarised, light settings): 1.7 to 2.8 h each on 32 vCPUs (AMD EPYC).", "The learned potential PET-OMat, finite-difference Hessian to precondition DFT's relaxation, 2 runs (56 atoms): 42 to 52 s each on 4 vCPUs (AMD EPYC).", "VASP, vdW-DF-cx relaxation, unfinished, 2 runs (56 atoms, spin-polarised): 5.0 h (32 k-points) and 10 h (12 k-points) on 32 vCPUs.", "Together these used 625 vCPU-hours."]}}